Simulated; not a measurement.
{"formula": "YSc2Rh", "space_group": "Pnma", "property": "relaxed structure and formation energy", "method": {"name": "r²SCAN", "program": "dft", "known_error": "On alloys and other crystals with few anions or none in our tests, it missed measured formation enthalpies by 0.05 eV per atom and volumes by 1.5% on average. Its competing phases and elements may have used any of our builds. Put on one zero, their energies agreed within 0.13 meV per atom in nine of ten, but about one magnetic run in fifty ended in another state."}, "notes": ["A learned potential took the relaxation's first steps, and DFT finished it. No distortion of lower symmetry was looked for, except any that an order of spins or orbitals brings, so the crystal may be unstable against one.", "The hull is built from a list of measured and predicted phases of these elements, in the same method. Most of those were relaxed by a learned potential and then loosely by DFT, which in a few left the potential's cell as it was.", "In our tests the cohesive energies of 22 transition metals missed by 0.4 eV per atom on average, and a compound carries its elements' errors in proportion.", "The states at the Fermi level are averaged over about 0.1 eV.", "The formation energy is relative to hcp Y (ferromagnetic in r²SCAN, unlike the real metal; the moments lower that metal by about 40 meV per Y atom), hcp Sc (ferromagnetic in r²SCAN, unlike the real metal; the moments lower that metal by about 40 meV per Sc atom) and fcc Rh.", "Our list of phases has no other structure of this formula, so none was compared."], "caution": "Some of these results are doubtful; see the notes after them.", "structure": {"cell": {"a": 6.904, "b": 8.939, "c": 6.03}, "sites": [["Y", "4c", 0.0324, 0.25, 0.124], ["Sc", "8d", 0.1735, 0.0625, 0.6652], ["Rh", "4c", 0.3867, 0.25, 0.9196]], "relaxed_in": "r²SCAN", "before_relaxation": {"source": "a calculated one from the Alexandria database", "space_group": "Pnma", "cell": {"a": 6.977, "b": 8.853, "c": 6.026}, "sites": [["Y", "4c", 0.0298, 0.25, 0.1257], ["Sc", "8d", 0.1761, 0.0614, 0.6629], ["Rh", "4c", 0.386, 0.25, 0.92]]}}, "values": {"formation_energy_eV_per_atom": -0.531, "energy_above_hull_meV_per_atom": 23, "cohesive_energy_eV_per_atom": 4.93, "band_gap_eV": 0.0, "states_at_fermi_level_per_eV_per_atom": 0.93, "unenhanced_sommerfeld_coefficient_mJ_per_K2_per_mol_of_atoms": 2.19, "density_g_per_cm3": 5.03, "volume_Å3_per_atom": 23.26, "magnetic_order": "ferromagnetic", "kind_of_order_is_decided_in_this_method": true, "net_moment_μB_per_formula_unit": 0.57, "dimensions_of_bonding": 3, "is_polar": false, "nearest_neighbours_Å": {"Sc–Rh": 2.64, "Y–Rh": 2.74}, "neighbours": {"Y": "3 Rh (1 at 2.74, 1 at 2.93 and 1 at 3.43 Å, the nearest two 137° apart) and 8 Sc (4 at 3.38 and 4 at 3.46 Å)", "Sc": "3 Rh (1 at 2.64, 1 at 2.71 and 1 at 3.19 Å, the nearest two 97° apart), 6 Sc at 3.31 to 3.60 Å and 4 Y (2 at 3.38 and 2 at 3.46 Å)", "Rh": "6 Sc (2 at 2.64, 2 at 2.71 and 2 at 3.19 Å) and 3 Y (1 at 2.74, 1 at 2.93 and 1 at 3.43 Å)"}, "shortest_distances_of_other_pairs_Å": {"Y–Y": 3.77}, "lowest_mixture_of_other_formulas": [{"formula": "Sc11Rh4", "space_group": "Fm-3m", "share_of_atoms": 0.536, "formation_energy_eV_per_atom": -0.601, "structure_is_by_analogy": true}, {"formula": "YScRh", "space_group": "Pnma", "share_of_atoms": 0.321, "formation_energy_eV_per_atom": -0.72, "structure_is_by_analogy": true}, {"formula": "Y", "share_of_atoms": 0.143}], "energy_above_that_mixture_meV_per_atom": 23}, "notes_on_the_results": {"notes": ["The relaxed crystal is itself among the listed phases, one from Alexandria.", "DFT often gives a metal weak moments that the real one lacks, so this one's may not be real."]}, "run_times": {"relaxation_and_ground_state": ["The learned potential PET-MAD, first guess at the structure, which DFT may not use (16 atoms): 12 s on 4 vCPUs (AMD EPYC).", "r²SCAN single point, 2 runs (16 atoms): 30 s (240 k-points) and 45 s (24 k-points, spin-polarised) on 4 vCPUs.", "r²SCAN single point (16 atoms, 240 k-points, spin-polarised): 75 s on 16 vCPUs (Intel Xeon).", "r²SCAN relaxation (16 atoms, 96 k-points, spin-polarised, 5 steps): 5 s on one H100 GPU.", "r²SCAN relaxation (16 atoms, 96 k-points, 6 steps): 24 s on 16 vCPUs (Intel Xeon).", "r²SCAN single point (16 atoms, 120 k-points, light settings): 21 s on 4 vCPUs (AMD EPYC).", "r²SCAN single point, 10 runs (16 atoms, 120 k-points, spin-polarised, light settings): 18 to 59 s each on 16 vCPUs (AMD EPYC), summing to 5.9 min.", "r²SCAN single point with band energies (16 atoms, 240 k-points, bands at 138 k-points, spin-polarised): 49 s on 16 vCPUs (AMD EPYC).", "Together these used 2.4 vCPU-hours and 5 s of an H100."]}}